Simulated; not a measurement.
{"fragment": "N(CH3)2", "formula": "C2H6N", "face": "Ti₅Si₃(0001)", "about": "Part of a network of reactions for the thermal atomic layer deposition of Ti5Si3 on itself. The slab was cut from the crystal at rev-vdW-DF2's lattice (a = 7.444, c = 5.105 Å), and is 7.7 Å thick, with its lowest 53% of atoms held and Si and Ti outermost. In rev-vdW-DF2 it had the lowest surface energy of 13 endings of 3 low-index faces that aren't polar, each in its smallest cell, at chemical potentials midway between those of the film's equilibria with its two neighbouring solids. It's a magnet in rev-vdW-DF2, with up to 0.3 μB on an atom, and the learned potentials that proposed its structures take no spin. In rev-vdW-DF2's tests of this slab with Cl, CO and an adatom, a finer k-mesh than the energies' moved an energy of adsorption by up to 0.005 eV (0.2%), and more held layers by 0.08 eV (3.8%), where the percentages are of those energies' mean size. The moments lie in the slab's held underside, and the calculated crystal has none. They vary by a few μB a cell with the method and the k-mesh, at little cost in energy. r²SCAN+rVV10 would make the clean slab a stronger magnet, and 10 meV an atom lower than without spin, but that state isn't used.", "method": "Plane-wave PAW DFT. rev-vdW-DF2 made the structures and vibrations, from starts that learned potentials proposed, and r²SCAN+rVV10, optB88-vdW and RPBE are single points on those structures. optB88-vdW is close kin to rev-vdW-DF2, so their agreement shows little, and RPBE has no dispersion, so it binds large fragments too weakly. A star marks what is adsorbed. Each fragment is alone in its cell on a clean face, where a film that grows is crowded and rough. Energies are electronic, with no zero-point energy unless they say so. The slab is Ti54Si36, with its lowest 48 atoms held, in a cell of 1.44 nm² by 25 Å, with a dipole correction. Its k-mesh is 2×2 shifted for structures and 3×3 shifted for energies, which are extrapolated from a Gaussian smearing of 0.2 eV. Each energy had a search for lower electronic states. rev-vdW-DF2's also tested for a magnet, and the other methods have spin only where it found one. Free molecules and solids were relaxed in rev-vdW-DF2 too, in cells and meshes of their own, and each method has one cutoff for them and the slab. Atoms count as bonded within 1.22 times the sum of their covalent radii plus 0.1 Å, and hollows of different stacking aren't told apart. Wavenumbers are with the slab held still, so by the reduced mass the stretch of a bond to one of its atoms is too low, by up to about half where that atom is much the lighter.", "search": "The learned potential PET-MAD relaxed 112 starts, which were made by docking it at random sites. It then tried 64 changes to the lowest. Another learned potential relaxed 144 more starts. DFT relaxed 2 of the proposed structures.", "known_errors": ["Against 9 binding energies of H, O and small molecules on Ru, Rh and Ir, derived from measurements, the mean absolute error was 0.33 eV (29% of the mean size) in rev-vdW-DF2, 0.49 (43%) in r²SCAN+rVV10, 0.33 (29%) in optB88-vdW and 0.29 (25%) in RPBE. In rev-vdW-DF2, all of them were too strong. RPBE's error is mostly that of NH₃ and two alkanes, which it binds too weakly or not at all. In rev-vdW-DF2, 7 differences between them of over 0.2 eV (0.61 on average) were 25% off, and 100% had the right sign. So rev-vdW-DF2 missed our pass mark (0.2 eV and 25%, with differences under 50% off and 85% right in sign). Trends between faces are barely tested. No measured case had a halogen, a precursor or a large ligand, or was on Mo or a compound.", "A random 75 early fragments were searched again, about three times as hard and from another seed. In rev-vdW-DF2 that found a state over 0.1 eV lower (3% of a mean formation energy) in 6 of them, by at most 0.8 eV. The larger ones among them had had about 50 to 65 starts on PET-MAD, where later ones have 112."], "first_starts_that_became_something_else_on_PET-MAD": {"CH3NCH2* + H*": 4}, "formation_energy_eV": {"reaction": "2 CH4(g) + NH3(g) → N(CH3)2* + 2.5 H2(g)", "rev-vdW-DF2": 0.17, "r²SCAN+rVV10": 0.3, "optB88-vdW": 0.19, "RPBE": 1.61, "range": "1.44 eV, 254% of their mean size (0.13 eV without RPBE)", "signs": "agree"}, "in_rev-vdW-DF2": {"bonded": "C to 1 Ti (×2); H to 1 Ti (×2); N to 3 Ti", "bonds_to_the_slab_Å": {"C1–Ti(s)": [2.46], "H3–Ti(s)": [2.05], "N5–Ti(s)": [2.18, 2.35, 2.35], "C6–Ti(s)": [2.45], "H9–Ti(s)": [2.05]}, "own_bonds_Å": {"C1–H2": 1.1, "C1–H3": 1.13, "C1–H4": 1.1, "C1–N5": 1.49, "N5–C6": 1.49, "C6–H7": 1.1, "C6–H8": 1.1, "C6–H9": 1.13}, "bader_charge_e": -0.66, "bader_charges_e": {"C1": 0.22, "H2": 0.03, "H3": -0.03, "H4": 0.04, "N5": -1.19, "C6": 0.22, "H7": 0.04, "H8": 0.03, "H9": -0.02}, "work_function_eV": {"clean": 4.54, "with_it": 3.94}, "d_band_centre_of_the_bonded_atoms_when_clean_eV": 0.95, "moment_of_the_cell_μB": {"clean": 2.07, "with_it": 3.58}, "largest_move_of_a_slab_atom_Å": 0.23, "wavenumbers_cm-1": "133 150 186 261 270 276 355 405 526 856 952 1047 1066 1072 1162 1328 1352 1384 1413 1536 1553 2637 2644 2913 2918 2959 2961", "structure_Å": "C1 0.00 0.00 2.18; H2 -0.81 -0.61 2.62; H3 -0.44 0.89 1.64; H4 0.56 0.50 2.99; N5 0.91 -0.81 1.33; C6 1.16 -2.01 2.18; H7 1.88 -1.77 2.98; H8 0.24 -2.41 2.62; H9 1.72 -2.83 1.64; Ti(s) -0.71 -0.01 -0.17; Ti(s) 0.79 -2.61 -0.17; Ti(s) 2.36 0.03 -0.07"}, "doubts": ["Some of these results are doubtful; see the notes after them."], "notes_on_the_results": {"doubts": ["It has no spin in r²SCAN+rVV10, which would make the slab a stronger magnet. Its energy includes rev-vdW-DF2's change with spin less the clean slab's, of -0.04 eV.", "It had the program's warning on its electronic state: unconfirmed state."]}, "run_times": ["a search for a fragment's poses with the learned potential PET-MAD (99 atoms): 537 s on 16 vCPUs (AMD EPYC).", "relaxations with a learned potential, and not DFT (99 atoms): 38 s on one shared H100.", "rev-vdW-DF2 relaxation of a slab, 3 runs (90 to 99 atoms): 360 to 578 s each on 16 vCPUs (AMD EPYC).", "rev-vdW-DF2 single point on a slab, with a search for lower electronic states, 5 runs (90 to 99 atoms): 38 to 9,352 s each on 16 vCPUs (AMD EPYC, Intel Xeon).", "r²SCAN+rVV10 single point on a slab, with a search for lower electronic states, 2 runs (90 to 99 atoms): 334 to 660 s each on 16 vCPUs (Intel Xeon).", "optB88-vdW single point on a slab, with a search for lower electronic states, 2 runs (90 to 99 atoms): 889 to 1,067 s each on 16 vCPUs (AMD EPYC).", "RPBE single point on a slab, with a search for lower electronic states, 2 runs (90 to 99 atoms): 1,175 to 2,517 s each on 16 vCPUs (AMD EPYC, Intel Xeon).", "rev-vdW-DF2 force constants of an adsorbate by finite differences in the DFT code, 2 runs (99 atoms): 1,517 to 1,804 s each on 16 vCPUs (AMD EPYC, Intel Xeon)."]}